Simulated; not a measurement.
{"formula": "BaNiCuAl5", "space_group": "Imm2", "property": "relaxed structure and formation energy", "method": {"name": "r²SCAN", "program": "dft", "known_error": "On alloys and other crystals with few anions or none in our tests, it missed measured formation enthalpies by 0.05 eV per atom and volumes by 1.5% on average. Its competing phases and elements may have used any of our builds. Put on one zero, their energies agreed within 0.13 meV per atom in nine of ten, but about one magnetic run in fifty ended in another state."}, "notes": ["A learned potential took the relaxation's first steps, and DFT finished it. No distortion of lower symmetry was looked for, except any that an order of spins or orbitals brings, so the crystal may be unstable against one.", "The hull is built from a list of measured and predicted phases of these elements, in the same method. Most of those were relaxed by a learned potential and then loosely by DFT, which in a few left the potential's cell as it was.", "In our tests the cohesive energies of 22 transition metals missed by 0.4 eV per atom on average, and a compound carries its elements' errors in proportion.", "The states at the Fermi level are averaged over about 0.1 eV.", "A label such as Al1 counts that element's sites, in the structure's order.", "The formation energy is relative to bcc Ba, ferromagnetic fcc Ni, fcc Cu and fcc Al.", "Our list of phases has no other structure of this formula, so none was compared."], "structure": {"cell": {"a": 4.083, "b": 7.182, "c": 10.088}, "sites": [["Ba", "2a", 0, 0, 0], ["Ni", "2b", 0, 0.5, 0.2269], ["Cu", "2b", 0, 0.5, 0.7666], ["Al", "2b", 0, 0.5, 1.0008], ["Al", "4d", 0, 0.1905, 0.3352], ["Al", "4d", 0, 0.1815, 0.6648]], "relaxed_in": "r²SCAN", "before_relaxation": {"source": "a guess, made by putting other elements into a known structure and scaling its cell", "space_group": "Imm2", "cell": {"a": 4.102, "b": 7.177, "c": 10.069}, "sites": [["Ba", "2a", 0, 0, 0], ["Ni", "2b", 0, 0.5, 0.2267], ["Cu", "2b", 0, 0.5, 0.7605], ["Al", "2b", 0, 0.5, 0.9908], ["Al", "4d", 0, 0.1869, 0.3402], ["Al", "4d", 0, 0.1887, 0.6566]]}}, "values": {"formation_energy_eV_per_atom": -0.392, "energy_above_hull_meV_per_atom": 21, "cohesive_energy_eV_per_atom": 3.96, "band_gap_eV": 0.0, "states_at_fermi_level_per_eV_per_atom": 0.29, "unenhanced_sommerfeld_coefficient_mJ_per_K2_per_mol_of_atoms": 0.69, "density_g_per_cm3": 4.43, "volume_Å3_per_atom": 18.49, "magnetic_order": "none", "dimensions_of_bonding": 3, "is_polar": true, "nearest_neighbours_Å": {"Ni–Al": 2.28, "Cu–Al": 2.36, "Ba–Cu": 3.38}, "neighbours": {"Ba": "2 Cu at 3.38 Å, 2 Ni at 3.43 Å, 14 Al at 3.45 to 3.65 Å and 2 Ba at 4.08 Å", "Ni": "7 Al (1 at 2.28, 2 at 2.48 and 4 at 2.50 Å) and 2 Ba at 3.43 Å", "Cu": "7 Al (1 at 2.36, 2 at 2.51 and 4 at 2.55 Å) and 2 Ba at 3.38 Å", "Al1": "1 Ni at 2.28 Å, 1 Cu at 2.36 Å (Ni–Al–Cu 180°), 8 Al (4 at 2.93 and 4 at 2.97 Å) and 2 Ba at 3.59 Å", "Al2": "1 Ni at 2.48 Å, 2 Cu at 2.55 Å, 6 Al at 2.74 to 3.33 Å and 3 Ba (2 at 3.45 and 1 at 3.65 Å)", "Al3": "2 Ni at 2.50 Å, 1 Cu at 2.51 Å, 5 Al (1 at 2.61, 2 at 2.82 and 2 at 2.93 Å) and 3 Ba (2 at 3.49 and 1 at 3.62 Å) [1 more Al at 3.33 Å]"}, "lowest_mixture_of_other_formulas": [{"formula": "BaCu2Al3", "space_group": "Cmcm", "share_of_atoms": 0.375, "formation_energy_eV_per_atom": -0.336, "structure_is_from": "OQMD"}, {"formula": "BaAl4", "space_group": "I4/mmm", "share_of_atoms": 0.312, "formation_energy_eV_per_atom": -0.28, "structure_is_from": "the Materials Project"}, {"formula": "Ni2Al3", "space_group": "P-3m1", "share_of_atoms": 0.312, "formation_energy_eV_per_atom": -0.64, "structure_is_from": "the Materials Project"}], "energy_above_that_mixture_meV_per_atom": 21}, "notes_on_the_results": {"notes": ["No lower state came from starting with parallel or opposed spins."]}, "run_times": {"relaxation_and_ground_state": ["The learned potential PET-OMat, first guess at the structure, which DFT may not use (8 atoms): 9 s on 4 vCPUs (AMD EPYC).", "r²SCAN single point, 7 runs (8 atoms): from 10 s (288 k-points, light settings) to 20 s (288 k-points, spin-polarised, light settings) on 4 vCPUs (AMD EPYC), summing to 1.7 min.", "r²SCAN single point, 4 runs (16 atoms, spin-polarised, light settings): from 12 s (144 k-points) to 19 s (150 k-points) on 16 vCPUs (AMD EPYC), summing to 66 s.", "r²SCAN relaxation, 2 runs (8 atoms): 10 s (288 k-points, 5 steps) and 13 s (576 k-points, 4 steps) on 16 vCPUs (AMD EPYC).", "r²SCAN single point with band energies (8 atoms, 288 k-points, bands at 244 k-points): 14 s on 16 vCPUs (AMD EPYC).", "Together these used 35 vCPU-minutes."]}}